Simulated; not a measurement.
{"formula": "NaPdPS4", "space_group": "I4/mcm", "property": "Seebeck coefficient against doping and temperature", "of": {"carriers": "holes"}, "method": {"name": "Boltzmann equation at a constant relaxation time, on HSE06's bands with spin–orbit coupling, as our own script fitted them to its levels and r²SCAN's", "program": "The DFT code and BoltzTraP2 26.3.1", "known_error": "In our only tests with gaps over 1 eV in r²SCAN, on three oxides and TiCoSb, whose gaps reach 2.2 eV, it fell short of all 14 measured coefficients, typically by a third."}, "notes": ["BoltzTraP2 interpolated the bands from 204 k-points that symmetry leaves distinct, and misses further points near the edges by about 1 meV.", "Each mass is that of one parabolic band with as many holes and the same conductivity or Seebeck coefficient.", "The values without an axis are for grains of all orientations side by side.", "While one sign of carrier conducts, the coefficient depends on how the relaxation time changes with energy, and not on its length. The second set of values has scattering in proportion to the density of states, which in doped crystals missed measurements by more, nearly always falling short, and sometimes had the wrong sign.", "Doping only moves the Fermi level in the static crystal's bands, which is crude at 10²¹ per cm³. Phonon drag and polarons are left out, and whether the crystal can be so doped or so heated isn't calculated.", "The remaining notes are on the crystal's structure and ground state.", "The gap in r²SCAN is typically 20 to 30% too narrow, by our tests."], "caution": "Some of these results are doubtful; see the notes after them.", "values": {"net_doping_per_cm3": [1e+18, 1e+19, 1e+20, 1e+21], "seebeck_coefficient_microvolt_per_K": {"300 K": [535, 338, 158, 50], "600 K": [634, 437, 246, 101], "900 K": [695, 497, 303, 133]}, "seebeck_coefficient_with_scattering_by_density_of_states_microvolt_per_K": {"300 K": [481, 286, 112, 9], "600 K": [572, 374, 185, 45], "900 K": [627, 429, 236, 75]}, "seebeck_coefficient_by_axis_microvolt_per_K": {"a": {"300 K": [531, 334, 153, 40], "600 K": [624, 426, 234, 82], "900 K": [678, 480, 285, 112]}, "c": {"300 K": [541, 345, 166, 60], "600 K": [649, 451, 261, 121], "900 K": [716, 518, 324, 153]}}, "conductivity_over_relaxation_time_1e18_per_ohm_m_s": {"300 K": [0.02, 0.19, 1.9, 15], "600 K": [0.018, 0.18, 1.7, 15], "900 K": [0.016, 0.16, 1.6, 14]}, "conductivity_over_relaxation_time_by_axis_1e18_per_ohm_m_s": {"a": {"300 K": [0.018, 0.18, 1.7, 12], "600 K": [0.016, 0.16, 1.5, 12], "900 K": [0.013, 0.13, 1.3, 10]}, "c": {"300 K": [0.022, 0.22, 2.2, 21], "600 K": [0.022, 0.22, 2.2, 22], "900 K": [0.022, 0.22, 2.2, 22]}}, "fermi_level_below_the_valence_band_top_eV": {"300 K": [-0.1, -0.04, 0.04, 0.22], "600 K": [-0.25, -0.13, 0.0, 0.21], "900 K": [-0.43, -0.25, -0.07, 0.18]}, "conductivity_mass_in_electron_masses": {"300 K": [1.4, 1.4, 1.5, 1.8], "600 K": [1.6, 1.6, 1.6, 1.9], "900 K": [1.7, 1.7, 1.8, 2.0]}, "seebeck_mass_in_electron_masses": {"300 K": [1.4, 1.4, 1.4, 1.7], "600 K": [1.5, 1.5, 1.5, 1.8], "900 K": [1.6, 1.6, 1.6, 1.7]}, "highest_power_factor_over_relaxation_time_1e10_W_per_m_K2_s": {"300 K": 4.9, "600 K": 15, "900 K": 25}, "doping_at_that_power_factor_per_cm3": {"300 K": 2e+20, "600 K": 1e+21, "900 K": 9e+20}, "seebeck_coefficient_at_that_power_factor_microvolt_per_K": {"300 K": 120, "600 K": 101, "900 K": 143}, "gap_of_these_bands_eV": 2.25}, "structure": {"cell": {"a": 7.35, "c": 12.362}, "sites": [["Na", "4a", 0, 0, 0.25], ["Pd", "4d", 0, 0.5, 0], ["P", "4b", 0, 0.5, 0.25], ["S", "16l", 0.1497, 0.6497, 0.1415]], "relaxed_in": "r²SCAN", "starting_structure": "a measured one from the Crystallography Open Database"}, "ground_state": {"method": "r²SCAN", "program": "dft", "energy_above_hull_meV_per_atom": 0, "magnetic_order": "none"}, "notes_on_the_results": {"notes": ["The bands are r²SCAN's, corrected by a fit to HSE06's own levels at 47 k-points. Near the edges the fit misses a point that is left out of it by about 8 meV, on average.", "The bands have a gap of 2.25 eV, against a gap of 1.35 eV in r²SCAN with spin–orbit coupling.", "Within 0.3 eV of their top, the valence bands have maxima at the zone-boundary point k = (0, 0, 1) (one valley). Here k is in the reciprocal axes of the conventional cell. Valleys with a barrier of under 15 meV between them count as one.", "The highest power factor is sought among the dopings of 10¹⁷ to 10²¹ per cm³ that give the coefficient the carriers' own sign, and leave the Fermi level within 0.5 eV of the gap. At 600 K it is still rising at one of those limits."]}, "run_times": {"this_property": ["r²SCAN+SOC single point with band energies, 6 runs (14 atoms, 3×3×3 k-mesh): from 5 s (bands at 4 k-points) to 39 s (bands at 122 k-points) on 16 vCPUs (AMD EPYC), summing to 1.8 min.", "Gaussian-process model of a hybrid's correction to the bands, 4 runs: 1 to 2 s each on 4 vCPUs (AMD EPYC), summing to 5 s.", "HSE06+SOC single point with band energies, 3 runs (14 atoms, 16 k-points, light settings): from 88 s (bands at 12 k-points) to 1.8 min (bands at 18 k-points) on 16 vCPUs (AMD EPYC), summing to 4.9 min.", "BoltzTraP2, band interpolation and Boltzmann transport (14 atoms, 10 bands, 204 irreducible k-points): 3 s on 4 vCPUs (AMD EPYC).", "BoltzTraP2, band interpolation and search for valleys (14 atoms, 10 bands, 204 irreducible k-points): 2 s on 4 vCPUs (AMD EPYC).", "Together these used 1.8 vCPU-hours."]}}